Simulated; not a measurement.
{"material": "amorphous Zn₀.₆Sc₀.₄O₁.₀₃N₀.₁₁ on GaN", "family": "amorphous insulators on GaN and silicon carbide", "design": {"channel": "GaN", "host": "Zn", "guest": "Sc", "share": 0.4, "nitrogen": 0.1}, "what": "one cell of amorphous Zn₀.₆Sc₀.₄O₁.₀₃N₀.₁₁", "formula": "Sc23Zn35N7O59", "method": "Quenched from the melt with the learned potential PET-MAD, which also gave the vibrations, and relaxed with its cell in r²SCAN (our DFT code). The gap with vibrations is from one snapshot, so its difference from the gap at rest is noisy. A gap is at Γ. It passes over one filled level for every 20 anions, and up to as many empty ones that are spread over fewer than ten atoms. The optical permittivity is from r²SCAN in VASP.", "check_against_measurements": {"summary": "Barriers for holes were compared with 18 photoemission values from three groups, mostly of simple oxides on GaN. A change of insulator within one group's values was 0.63 eV off, against 1.03 eV for predicting no change, but among the metal oxides alone it was hardly better than predicting no change. Barriers for electrons failed the same check (1.6 eV off, no better than no change), and oxynitrides, the interface's own dipole and the other properties are unchecked.", "properties": {"barrier for holes": {"bar": "missed, with an error in a change of 0.63 eV, where 0.5 was allowed and predicting no change gives 1.03", "least_change_taken_as_resolved": "0.65 eV"}}, "failed": {"barrier for electrons": "an error in a change of 1.63 eV, against a bar of 0.50 and 1.60 for predicting no change"}}, "known_limit": "Against 12 measured cases on GaN and SiC, ten of this method's conduction edges were within about 0.8 eV, as often high as low. MgO's was about 3 eV too low, and that of an oxide of Al and Ti 1.5 eV too high. So a change in the barrier for electrons between insulators was no better than predicting none.", "caveats": ["By our own rule, a cell is partly crystallised if its cations' strongest Bragg peak is over half a perfect crystal's. Glassy ones have 0.15 to 0.4 of it, and some lie between.", "The hybrid's gaps of these glasses can miss those of real films by about 2 eV either way. Silica's is 9.9 eV against a measured 8.9 (Afanas'ev and Stesmans, 2000), and MgO's barriers on GaN are 2.3 eV for holes and 0.1 for electrons, against a measured 1.2 and 2.8 (Supardan and colleagues, 2019)."], "quench_ps": 15.3, "partly_crystallised": false, "density_g_cm3": 4.654, "optical_permittivity_zz": 4.379, "gap_ev": {"r2scan": 2.154, "hse06": 3.134, "dielectric_dependent_pbe0": 3.681, "dielectric_dependent_pbe0_with_vibrations": 3.576}, "cations": {"Sc": {"anions_around": 5.652, "median_bond_angstrom": 2.101}, "Zn": {"anions_around": 3.829, "median_bond_angstrom": 1.993}}, "largest_force_left_ev_angstrom": 0.028, "structure_from_learned_potential": {"lattice_angstrom": [[11.631, 0.0, 0.0], [0.0, 11.631, 0.0], [0.0, 0.0, 11.631]], "sites_fractional": [["O", 0.085, 0.8204, 0.7976], ["Zn", 0.0799, 0.8612, 0.4391], ["O", 0.5727, 0.1527, 0.5241], ["O", 0.5202, 0.1631, 0.0307], ["Sc", 0.9795, 0.8109, 0.6589], ["O", 0.5637, 0.887, 0.5534], ["Sc", 0.2829, 0.6171, 0.9779], ["O", 0.5636, 0.867, 0.8356], ["Sc", 0.6649, 0.1663, 0.6818], ["O", 0.7264, 0.0166, 0.6856], ["O", 0.5754, 0.3792, 0.4948], ["O", 0.9664, 0.6211, 0.7148], ["Zn", 0.0442, 0.5719, 0.1304], ["N", 0.4754, 0.14, 0.7362], ["Sc", 0.5299, 0.2688, 0.8907], ["O", 0.8164, 0.8048, 0.7295], ["Sc", 0.8101, 0.1692, 0.2578], ["Sc", 0.4047, 0.891, 0.0633], ["Sc", 0.2983, 0.8356, 0.5779], ["Sc", 0.3445, 0.6603, 0.2412], ["Zn", 0.8984, 0.3923, 0.0291], ["Zn", 0.4625, 0.0287, 0.6027], ["Zn", 0.99, 0.2664, 0.4106], ["Zn", 0.8014, 0.1704, 0.9613], ["Zn", 0.6426, 0.0101, 0.4514], ["Sc", 0.3446, 0.1631, 0.0553], ["Zn", 0.1758, 0.3447, 0.9494], ["O", 0.9719, 0.872, 0.2153], ["Sc", 0.5688, 0.067, 0.1681], ["O", 0.982, 0.6216, 0.98], ["O", 0.3524, 0.5136, 0.3462], ["Zn", 0.9983, 0.7786, 0.9266], ["O", 0.9423, 0.3765, 0.8669], ["O", 0.9625, 0.9885, 0.6407], ["Zn", 0.8928, 0.7443, 0.3303], ["O", 0.3481, 0.8958, 0.7347], ["Zn", 0.6235, 0.2558, 0.401], ["Sc", 0.2175, 0.9151, 0.8551], ["O", 0.3515, 0.7507, 0.4208], ["O", 0.093, 0.9034, 0.0176], ["Zn", 0.6663, 0.3495, 0.1303], ["O", 0.7468, 0.7261, 0.2563], ["Zn", 0.4662, 0.0015, 0.8311], ["Zn", 0.8113, 0.6271, 0.0006], ["N", 0.1681, 0.5043, 0.5217], ["O", 0.14, 0.7724, 0.5718], ["O", 0.1947, 0.4922, 0.8725], ["O", 0.0594, 0.4081, 0.0875], ["O", 0.8069, 0.2657, 0.0957], ["O", 0.4186, 0.5771, 0.864], ["O", 0.3936, 0.0474, 0.1821], ["Sc", 0.7812, 0.6354, 0.7293], ["Zn", 0.2978, 0.3559, 0.3319], ["O", 0.326, 0.2513, 0.4575], ["O", 0.159, 0.1943, 0.0261], ["N", 0.1668, 0.0775, 0.7913], ["O", 0.5684, 0.9388, 0.3198], ["Zn", 0.6859, 0.8714, 0.2168], ["N", 0.1657, 0.9698, 0.3488], ["Zn", 0.8703, 0.9648, 0.4978], ["O", 0.3435, 0.0116, 0.9557], ["Zn", 0.3043, 0.166, 0.7804], ["Zn", 0.0623, 0.1037, 0.9177], ["Zn", 0.6596, 0.8605, 0.6899], ["O", 0.751, 0.4946, 0.6316], ["Zn", 0.8613, 0.9991, 0.7785], ["Zn", 0.0297, 0.0204, 0.2796], ["N", 0.8395, 0.3318, 0.3713], ["Sc", 0.5709, 0.5188, 0.6246], ["O", 0.1216, 0.3569, 0.33], ["O", 0.3498, 0.2967, 0.9126], ["O", 0.6347, 0.2077, 0.2497], ["O", 0.6371, 0.6656, 0.0151], ["N", 0.906, 0.0539, 0.9264], ["O", 0.5743, 0.9078, 0.0817], ["O", 0.5768, 0.4552, 0.2283], ["Zn", 0.436, 0.4116, 0.12], ["O", 0.7643, 0.0196, 0.1608], ["Sc", 0.3512, 0.4358, 0.7786], ["Sc", 0.1385, 0.8352, 0.1647], ["Sc", 0.4399, 0.2862, 0.5896], ["Zn", 0.0796, 0.1035, 0.6588], ["O", 0.797, 0.5039, 0.1257], ["O", 0.5104, 0.7009, 0.2527], ["O", 0.9891, 0.1693, 0.2416], ["Sc", 0.8951, 0.944, 0.0683], ["Zn", 0.0905, 0.6028, 0.6164], ["O", 0.0937, 0.197, 0.522], ["Sc", 0.4431, 0.7379, 0.7871], ["O", 0.9752, 0.5862, 0.2875], ["O", 0.7963, 0.269, 0.6431], ["Sc", 0.1173, 0.2777, 0.1767], ["O", 0.7011, 0.2405, 0.8498], ["O", 0.7571, 0.5314, 0.8645], ["O", 0.3553, 0.6886, 0.6495], ["Sc", 0.3321, 0.5875, 0.5097], ["Zn", 0.5828, 0.5416, 0.9112], ["O", 0.3124, 0.8329, 0.1948], ["Sc", 0.639, 0.6149, 0.1777], ["O", 0.3999, 0.4654, 0.6059], ["N", 0.9261, 0.8104, 0.4765], ["Zn", 0.0826, 0.5157, 0.386], ["O", 0.178, 0.6685, 0.137], ["O", 0.8312, 0.8085, 0.9894], ["Zn", 0.1888, 0.3406, 0.5531], ["Zn", 0.8591, 0.4614, 0.2745], ["Zn", 0.6628, 0.8255, 0.9619], ["Zn", 0.0243, 0.5242, 0.8465], ["Zn", 0.5234, 0.4919, 0.3766], ["O", 0.2828, 0.3029, 0.6856], ["Sc", 0.5245, 0.7765, 0.4122], ["O", 0.3436, 0.9912, 0.4954], ["O", 0.6026, 0.6595, 0.7261], ["Zn", 0.7845, 0.3775, 0.5182], ["Sc", 0.7939, 0.375, 0.7791], ["O", 0.5301, 0.382, 0.75], ["O", 0.3313, 0.7789, 0.9401], ["O", 0.543, 0.6191, 0.4831], ["Zn", 0.2257, 0.1064, 0.4492], ["O", 0.3764, 0.5629, 0.1021], ["O", 0.5622, 0.3997, 0.004], ["O", 0.3111, 0.3025, 0.1705], ["O", 0.7939, 0.0725, 0.4063], ["Zn", 0.3366, 0.9556, 0.3168]]}, "structure_after_r2scan": {"lattice_angstrom": [[11.379, -0.125, 0.153], [-0.125, 11.65, 0.039], [0.153, 0.039, 11.75]], "sites_fractional": [["O", 0.0938, 0.8153, 0.8078], ["Zn", 0.0749, 0.8576, 0.4476], ["O", 0.592, 0.1489, 0.515], ["O", 0.523, 0.1687, 0.0302], ["Sc", 0.9907, 0.8101, 0.6705], ["O", 0.5638, 0.8851, 0.5421], ["Sc", 0.276, 0.6194, 0.9786], ["O", 0.5703, 0.8713, 0.8313], ["Sc", 0.6756, 0.1611, 0.6731], ["O", 0.7418, 0.0096, 0.6606], ["O", 0.5781, 0.379, 0.4955], ["O", 0.97, 0.6237, 0.7203], ["Zn", 0.0369, 0.5719, 0.1382], ["N", 0.4824, 0.1439, 0.725], ["Sc", 0.5328, 0.2732, 0.8885], ["O", 0.8201, 0.8113, 0.7459], ["Sc", 0.8129, 0.168, 0.2462], ["Sc", 0.4036, 0.8902, 0.0642], ["Sc", 0.3091, 0.8338, 0.5738], ["Sc", 0.3329, 0.6598, 0.2425], ["Zn", 0.8993, 0.396, 0.0283], ["Zn", 0.4691, 0.0305, 0.5902], ["Zn", 0.9849, 0.2565, 0.4083], ["Zn", 0.8012, 0.1706, 0.9564], ["Zn", 0.6514, 0.01, 0.4358], ["Sc", 0.3431, 0.1609, 0.0541], ["Zn", 0.1769, 0.3462, 0.9523], ["O", 0.9544, 0.8652, 0.2234], ["Sc", 0.5679, 0.0688, 0.1663], ["O", 0.9861, 0.6194, 0.9829], ["O", 0.3504, 0.5114, 0.3469], ["Zn", 0.004, 0.7791, 0.9395], ["O", 0.938, 0.3796, 0.8662], ["O", 0.9762, 0.9825, 0.6484], ["Zn", 0.8798, 0.7428, 0.3456], ["O", 0.3549, 0.8965, 0.7312], ["Zn", 0.6529, 0.2647, 0.4023], ["Sc", 0.2242, 0.9191, 0.8555], ["O", 0.3546, 0.7468, 0.42], ["O", 0.0884, 0.9073, 0.0288], ["Zn", 0.6587, 0.3423, 0.1306], ["O", 0.7245, 0.7297, 0.2791], ["Zn", 0.4722, 0.0049, 0.8227], ["Zn", 0.8113, 0.627, 0.9972], ["N", 0.1654, 0.5012, 0.5221], ["O", 0.145, 0.7717, 0.574], ["O", 0.1955, 0.4913, 0.8726], ["O", 0.0593, 0.4093, 0.0899], ["O", 0.8062, 0.2653, 0.0905], ["O", 0.418, 0.5822, 0.8653], ["O", 0.3892, 0.0474, 0.1785], ["Sc", 0.7854, 0.6419, 0.7288], ["Zn", 0.2931, 0.3539, 0.3313], ["O", 0.3245, 0.2491, 0.4545], ["O", 0.1563, 0.1952, 0.025], ["N", 0.1711, 0.0781, 0.7933], ["O", 0.5688, 0.9415, 0.3122], ["Zn", 0.6889, 0.8726, 0.2081], ["N", 0.1491, 0.9701, 0.3457], ["Zn", 0.8579, 0.9573, 0.5283], ["O", 0.3509, 0.0124, 0.9539], ["Zn", 0.3104, 0.1692, 0.7779], ["Zn", 0.0605, 0.1067, 0.9153], ["Zn", 0.6579, 0.8534, 0.6788], ["O", 0.758, 0.5015, 0.63], ["Zn", 0.8587, 0.9845, 0.7819], ["Zn", 0.9841, 0.0085, 0.3169], ["N", 0.8309, 0.3264, 0.3725], ["Sc", 0.5757, 0.525, 0.6193], ["O", 0.1147, 0.356, 0.3297], ["O", 0.3505, 0.2964, 0.9069], ["O", 0.6343, 0.2064, 0.252], ["O", 0.6362, 0.6657, 0.0148], ["N", 0.9013, 0.0502, 0.9233], ["O", 0.5771, 0.9097, 0.0776], ["O", 0.573, 0.4546, 0.2265], ["Zn", 0.4308, 0.4144, 0.121], ["O", 0.7651, 0.023, 0.1582], ["Sc", 0.3548, 0.438, 0.7777], ["Sc", 0.1291, 0.8444, 0.1802], ["Sc", 0.4381, 0.286, 0.5784], ["Zn", 0.0853, 0.1068, 0.6626], ["O", 0.7974, 0.5071, 0.1268], ["O", 0.5016, 0.7014, 0.2404], ["O", 0.9916, 0.1632, 0.2432], ["Sc", 0.9018, 0.9458, 0.0697], ["Zn", 0.0893, 0.605, 0.6117], ["O", 0.0888, 0.1968, 0.5236], ["Sc", 0.444, 0.7405, 0.7858], ["O", 0.966, 0.5826, 0.2967], ["O", 0.8034, 0.2759, 0.6398], ["Sc", 0.1155, 0.2761, 0.177], ["O", 0.7031, 0.2367, 0.8419], ["O", 0.755, 0.5369, 0.8611], ["O", 0.3603, 0.6868, 0.6488], ["Sc", 0.3354, 0.5868, 0.5092], ["Zn", 0.5798, 0.5399, 0.9119], ["O", 0.3088, 0.8352, 0.2], ["Sc", 0.6361, 0.6152, 0.1766], ["O", 0.4046, 0.4647, 0.6065], ["N", 0.9171, 0.8019, 0.4933], ["Zn", 0.0756, 0.5105, 0.3899], ["O", 0.1684, 0.6762, 0.1464], ["O", 0.8333, 0.8074, 0.9989], ["Zn", 0.1837, 0.3393, 0.5562], ["Zn", 0.8497, 0.4575, 0.2739], ["Zn", 0.6655, 0.8264, 0.9572], ["Zn", 0.0263, 0.5265, 0.8468], ["Zn", 0.5219, 0.4837, 0.3765], ["O", 0.2837, 0.3041, 0.6831], ["Sc", 0.5363, 0.7717, 0.3967], ["O", 0.3412, 0.9931, 0.4908], ["O", 0.6076, 0.6727, 0.7119], ["Zn", 0.7985, 0.3896, 0.5197], ["Sc", 0.7907, 0.3799, 0.7765], ["O", 0.5411, 0.4021, 0.762], ["O", 0.3317, 0.7811, 0.9413], ["O", 0.5449, 0.6162, 0.4741], ["Zn", 0.2163, 0.1026, 0.445], ["O", 0.3612, 0.5593, 0.1027], ["O", 0.5612, 0.3993, 0.0063], ["O", 0.3076, 0.299, 0.171], ["O", 0.8226, 0.0549, 0.3942], ["Zn", 0.3304, 0.9567, 0.3178]]}, "run_times": ["r²SCAN and HSE06 on the channel's crystal in our DFT code (4 atoms): 11 s on 16 vCPUs (Intel Xeon).", "melt, quench and vibrations of the glass with PET-MAD, 6 runs (124 atoms): 908 to 1,030 s each on 4 vCPUs (Intel Xeon).", "r²SCAN relaxation of the glass in our DFT code, 6 runs (124 atoms): 237 to 978 s each on 16 vCPUs (Intel Xeon).", "levels of the glass in our DFT code, once with HSE06 and twice with dielectric-dependent PBE0, 6 runs (124 atoms): 455 to 862 s each on 16 vCPUs (AMD EPYC, Intel Xeon).", "melt and quench of the insulator on the channel with PET-MAD, 10 runs (305 atoms): 1,320 to 2,034 s each on 16 vCPUs (AMD EPYC).", "r²SCAN relaxation of the stack in our DFT code, 10 runs (395 atoms): 341 to 749 s each on 16 vCPUs (AMD EPYC, Intel Xeon)."]}